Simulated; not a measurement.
{"formula": "BaMg2Sn2O7", "space_group": "I4/mmm", "property": "refractive index and optical absorption", "method": {"name": "r²SCAN by independent particles, moved to HSE06's gap, without excitons, local fields, phonons or spin–orbit coupling", "program": "dft", "known_error": "In our tests on 54 crystals with direct gaps over 1.2 eV, it missed the refractive index measured below the gap by 3% on average, while Abbe numbers were about a quarter too high, and absorption near the edge was often only half the measured."}, "notes": ["The onsets share the error of HSE06's gap. In our tests on 31 oxides and halides of Zn, Cd, Ga, In, Ge, Sn or Sb, HSE06's gap was nearly always narrower than the measured one, by 0.55 eV on average.", "The remaining notes are on the crystal's structure and ground state.", "The gap of an oxide of Zn, Cd, In or tetravalent Sn in r²SCAN is often half the real one."], "structure": {"cell": {"a": 4.144, "c": 17.229}, "sites": [["Ba", "2a", 0, 0, 0], ["Mg", "4d", 0, 0.5, 0.25], ["Sn", "4e", 0, 0, 0.3826], ["O", "2b", 0, 0, 0.5], ["O", "4e", 0, 0, 0.2639], ["O", "8g", 0, 0.5, 0.1228]], "relaxed_in": "r²SCAN", "starting_structure": "a calculated one from the Alexandria database"}, "values": {"refractive_index_at_long_wavelengths": 1.89, "electronic_permittivity": 3.58, "refractive_index_at_589_nm": 1.93, "birefringence_at_long_wavelengths": 0.0, "birefringence_at_589_nm": 0.002, "abbe_number": 34, "onset_of_direct_absorption_at_1_per_μm_eV": 3.97, "onset_above_band_gap_eV": 0.77, "onset_of_direct_absorption_at_10_per_μm_eV": 4.72, "direct_absorption_at_589_nm_per_μm": 0, "efficiency_of_an_ideal_solar_cell_0.5_μm_thick_by_direct_absorption_percent": 0.0}, "ground_state": {"method": "r²SCAN", "program": "dft", "energy_above_hull_meV_per_atom": 44, "magnetic_order": "none"}, "notes_on_the_results": {"notes": ["Every transition is moved up by 0.97 eV, which makes the least direct gap 3.95 eV, as in HSE06. The band gap in HSE06 is 3.20 eV, and without phonons nothing is absorbed between the two.", "The transition across r²SCAN's least direct gap, at Γ, is allowed: its Kane energy 2|p|²/m is 3.74 eV, as a mean over polarisations (5.6 across c and 0.00 along c). That is summed over the 2 transitions within about 0.03 eV of the lowest.", "Some polarisation reaches 1 per μm at 3.95 eV, and at 4.20 eV all of them do, a spread of 0.25 eV. By axis, it is first reached at 3.95 eV across c and 4.20 eV along c.", "Up to 11 eV, the mean ε₂, smoothed, has a peak of 4.2 at 8.4 eV.", "Sunlight (AM1.5G) offers 1.1 mA/cm² above the band gap of 3.20 eV, of which a film 500 nm thick on a mirror, with no reflection at its front, absorbs 0.0 by direct transitions. With only the radiative loss of a perfect absorber with that gap, a film's efficiency would be 0.0%. With so indirect a gap a real film also absorbs with a phonon's help, as silicon does, and could be far more efficient."]}, "run_times": {"this_property": ["HSE06 single point with band energies (12 atoms, 64 k-points, bands at 1 k-point): 16 s on 16 vCPUs (AMD EPYC).", "r²SCAN single point with independent-particle optics, 2 runs (12 atoms, 147 k-points): 8 s (1 k-point for the optics, 24 empty bands) and 2.0 min (39 empty bands) on 4 vCPUs (AMD EPYC).", "Together these used 13 vCPU-minutes."]}}